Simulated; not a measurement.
{"formula": "CdTe", "space_group": "F-43m", "property": "Pockels effect", "method": {"name": "r²SCAN perturbation theory for χ⁽²⁾, the Raman tensors and the Born charges, and r²SCAN+rVV10 finite displacements for the vibrations at Γ, in a clamped cell at 0 K and at low optical frequency", "program": "The DFT code, with our own scripts for combining those by Veithen, Gonze and Ghosez's formula", "known_error": "In our tests on three crystals whose gaps in r²SCAN are under 1.5 eV, CdSe's r was 0.9 times the measured one, GaAs's 1.4 times, and CuCl's had the wrong sign."}, "notes": ["r is in Voigt's notation, with x, y and z along a, b and c. Symmetry gives the entries that aren't listed, and all change sign in the inverted crystal.", "Each largest value is over all polarisations of the light and directions of the field. The field's sense, which isn't given, is the one that makes r positive, and its parts' signs follow that.", "A field E changes the refractive index n by −n³rE/2.", "A direction in square brackets is a lattice vector's.", "The values leave out spin–orbit coupling.", "The remaining notes are on the crystal's structure and ground state.", "Without spin–orbit coupling, a narrow gap in r²SCAN+rVV10 of a compound of Sb, Te, Hg or Tl can be too wide as well as too narrow.", "With spin–orbit coupling a gap in r²SCAN+rVV10 is usually too narrow, so it needn't be nearer the real one than the gap without."], "values": {"largest_r_pm_per_V": 6.51, "largest_n3r_pm_per_V": 133, "largest_n3r_over_the_permittivity_along_the_field_pm_per_V": 12.8, "of_the_largest_r": {"light_polarised": "along [111]", "field": "along [111]", "electrons_part_pm_per_V": 5.73, "ions_part_pm_per_V": 0.78, "clamped_permittivity_along_the_field": 10.5, "vibrations_that_give_most": [{"frequency_cm-1": 140, "part_pm_per_V": 0.78, "kinetic_energy": "53% on Cd and 47% on Te"}]}, "r_pm_per_V": {"r41": -5.64}, "electrons_parts_pm_per_V": {"r41": -4.96}, "ions_parts_pm_per_V": {"r41": -0.68}, "refractive_index": 2.736}, "measured": ["Measured: refractive index 2.75 (at 1400 nm).", "Measured: refractive index 2.69 (at 10000 nm, 298 K).", "Measured: refractive index 2.6 (approximate)."], "structure": {"cell": {"a": 6.52}, "sites": [["Cd", "4a", 0, 0, 0], ["Te", "4c", 0.25, 0.25, 0.25]], "relaxed_in": "r²SCAN+rVV10", "starting_structure": "a measured one from the Crystallography Open Database"}, "ground_state": {"method": "r²SCAN+rVV10", "program": "dft", "energy_above_hull_meV_per_atom": 0, "magnetic_order": "none"}, "notes_on_the_results": {"notes": ["The electrons' response keeps r²SCAN's own gap, which is about 1.2 eV on its k-mesh, though a mesh can miss the band edges. The cell is clamped, as above its acoustic resonances, so the part that a piezoelectric strain adds is left out.", "The product n³r is largest for about the same light and field as r.", "The ratio of n³r to the clamped permittivity along the field is largest for about the same light and field as r."]}, "run_times": {"this_property": ["r²SCAN DFPT Raman tensors and χ⁽²⁾ with their ground state (2 atoms, 5×5×5 k-mesh, 8×8×8 k-mesh for the field's response in a reduced basis): 65 s on 16 vCPUs (Intel Xeon).", "r²SCAN+rVV10 finite-difference Γ-point phonons with their ground state (2 atoms, 7×7×7 k-mesh): 24 s on 4 vCPUs (Intel Xeon).", "r²SCAN DFPT permittivity and Born charges with their ground state (2 atoms, 7×7×7 k-mesh, 10×10×10 k-mesh for the field's response in a reduced basis): 59 s on 4 vCPUs (Intel Xeon).", "Together these used 23 vCPU-minutes."]}}